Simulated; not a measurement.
{"series": "The ions of RuCp₂₋ₙ(allyl)ₙ, in the gas", "what_changes": "the number of Cp ligands that allyl replaces, n", "about": "These values are gathered from the members' own records, and the series may have further members that aren't given here. A pair of members is compared in the methods that have both. The methods disagree on it if two put it in opposite orders, each by more than any stated margin, and it's otherwise too close to tell if one is within that margin. Signs are counted likewise. A percentage is null where the mean size is within the margin. Agreement between methods doesn't show that they're right.", "quantities": [{"quantity": "the vertical ionisation energy, in eV", "methods_and_checks": ["Single points in PySCF, in a triple-zeta basis with diffuse functions (quadruple zeta for CCSD(T)), on ωB97X-D3(BJ) structures, with a shared spin–orbit shift and, unless the value is vertical, zero-point energy. A member may never have been made. The check that follows covers only the members that are marked as within it. On 24 measured vertical ionisation energies of transition metals' compounds (d⁰ and d¹⁰ halides and oxides, metallocenes and two carbonyls), ωB97M-V is off by a mean of 0.22 eV (2.3%), which passes the limit of 5% that was set beforehand, as do its trends."], "members": [{"member": "RuCp2", "note": "It's within the check.", "ωB97M-V": 7.31, "PBE0-D3(BJ)": 7.28, "r²SCAN-D4": 7.34, "B2GP-PLYP-D3(BJ)": 7.46}, {"member": "RuCp(allyl)", "ωB97M-V": 6.96, "PBE0-D3(BJ)": 6.91, "r²SCAN-D4": 6.9, "B2GP-PLYP-D3(BJ)": 7.07}, {"member": "Ru(allyl)2", "note": "The triplet of Ru(allyl)2 lies too close to its singlet to be sure of its spin.", "ωB97M-V": 6.97, "PBE0-D3(BJ)": 6.92, "r²SCAN-D4": 6.95, "B2GP-PLYP-D3(BJ)": 7.08, "CCSD(T)": 7.12}], "agreement": {"margin": 0.05, "all methods": {"on_each_member's_sign": {"agree": 3, "disagree": 0}, "on_each_pair's_order": {"agree": 2, "disagree": 0, "too_close_to_tell": 1}}, "PBE0-D3(BJ) against ωB97M-V": {"on_each_member's_sign": {"agree": 3, "disagree": 0}, "on_each_pair's_order": {"agree": 2, "disagree": 0, "too_close_to_tell": 1}, "mean_difference": -0.0433, "mean_absolute_difference_as_percent_of_the_mean_size": 0.6, "mean_absolute_difference_in_changes_between_members_as_percent_of_their_mean_size": 5.7}, "r²SCAN-D4 against ωB97M-V": {"on_each_member's_sign": {"agree": 3, "disagree": 0}, "on_each_pair's_order": {"agree": 2, "disagree": 0, "too_close_to_tell": 1}, "mean_difference": -0.0167, "mean_absolute_difference_as_percent_of_the_mean_size": 0.5, "mean_absolute_difference_in_changes_between_members_as_percent_of_their_mean_size": 25.7}, "B2GP-PLYP-D3(BJ) against ωB97M-V": {"on_each_member's_sign": {"agree": 3, "disagree": 0}, "on_each_pair's_order": {"agree": 2, "disagree": 0, "too_close_to_tell": 1}, "mean_difference": 0.123, "mean_absolute_difference_as_percent_of_the_mean_size": 1.7, "mean_absolute_difference_in_changes_between_members_as_percent_of_their_mean_size": 11.4}}}, {"quantity": "the adiabatic ionisation energy, in eV", "methods_and_checks": ["Single points in PySCF, in a triple-zeta basis with diffuse functions (quadruple zeta for CCSD(T)), on ωB97X-D3(BJ) structures, with a shared spin–orbit shift and, unless the value is vertical, zero-point energy. A member may never have been made. Each ion has the lowest form that any start reached. Other isomers weren't searched for, and may lie lower. The check that follows covers only the members that are marked as within it. On 23 measured adiabatic ionisation energies of transition metals' compounds (small oxides, carbonyls, Cp compounds and three monofluorides), ωB97M-V is off by a mean of 0.22 eV (2.9%), which passes the limit of 5% that was set beforehand, as do its trends."], "members": [{"member": "RuCp2", "ωB97M-V": 7.14, "PBE0-D3(BJ)": 7.13, "r²SCAN-D4": 7.13, "B2GP-PLYP-D3(BJ)": 7.29}, {"member": "RuCp(allyl)", "ωB97M-V": 6.71, "PBE0-D3(BJ)": 6.63, "r²SCAN-D4": 6.59, "B2GP-PLYP-D3(BJ)": 6.7}, {"member": "Ru(allyl)2", "note": "The triplet of Ru(allyl)2 lies too close to its singlet to be sure of its spin.", "ωB97M-V": 6.47, "PBE0-D3(BJ)": 6.48, "r²SCAN-D4": 6.52, "B2GP-PLYP-D3(BJ)": 6.61, "CCSD(T)": 6.65}], "agreement": {"margin": 0.05, "all methods": {"on_each_member's_sign": {"agree": 3, "disagree": 0}, "on_each_pair's_order": {"agree": 3, "disagree": 0}}, "PBE0-D3(BJ) against ωB97M-V": {"on_each_member's_sign": {"agree": 3, "disagree": 0}, "on_each_pair's_order": {"agree": 3, "disagree": 0}, "mean_difference": -0.0267, "mean_absolute_difference_as_percent_of_the_mean_size": 0.5, "mean_absolute_difference_in_changes_between_members_as_percent_of_their_mean_size": 13.4}, "r²SCAN-D4 against ωB97M-V": {"on_each_member's_sign": {"agree": 3, "disagree": 0}, "on_each_pair's_order": {"agree": 3, "disagree": 0}, "mean_difference": -0.0267, "mean_absolute_difference_as_percent_of_the_mean_size": 0.9, "mean_absolute_difference_in_changes_between_members_as_percent_of_their_mean_size": 25.4}, "B2GP-PLYP-D3(BJ) against ωB97M-V": {"on_each_member's_sign": {"agree": 3, "disagree": 0}, "on_each_pair's_order": {"agree": 3, "disagree": 0}, "mean_difference": 0.0933, "mean_absolute_difference_as_percent_of_the_mean_size": 1.5, "mean_absolute_difference_in_changes_between_members_as_percent_of_their_mean_size": 23.9}}}, {"quantity": "the adiabatic electron affinity, in eV", "methods_and_checks": ["Single points in PySCF, in a triple-zeta basis with diffuse functions (quadruple zeta for CCSD(T)), on ωB97X-D3(BJ) structures, with a shared spin–orbit shift and, unless the value is vertical, zero-point energy. A member may never have been made. Each ion has the lowest form that any start reached. Other isomers weren't searched for, and may lie lower. The check that follows covers only the members that are marked as within it. On 36 measured adiabatic electron affinities of transition metals' compounds (mostly oxides and carbonyls, with only two halides), ωB97M-V is off by a mean of 0.20 eV (9.8%), which passes the limit of 12% that was set beforehand, as do its trends."], "members": [{"member": "RuCp2", "note": "No form of RuCp2⁻ was found that holds its electron and lies less than 1 eV above RuCp2, in ωB97X-D3(BJ) and without zero-point energy."}, {"member": "RuCp(allyl)", "ωB97M-V": 0.64, "PBE0-D3(BJ)": 0.65, "r²SCAN-D4": 0.73, "B2GP-PLYP-D3(BJ)": 0.68}, {"member": "Ru(allyl)2", "note": "The triplet of Ru(allyl)2 lies too close to its singlet to be sure of its spin.", "ωB97M-V": 1.12, "PBE0-D3(BJ)": 1.1, "r²SCAN-D4": 1.15, "B2GP-PLYP-D3(BJ)": 1.17, "CCSD(T)": 1.17}], "agreement": {"margin": 0.05, "all methods": {"on_each_member's_sign": {"agree": 2, "disagree": 0}, "on_each_pair's_order": {"agree": 1, "disagree": 0}}, "PBE0-D3(BJ) against ωB97M-V": {"on_each_member's_sign": {"agree": 2, "disagree": 0}, "on_each_pair's_order": {"agree": 1, "disagree": 0}, "mean_difference": -0.005, "mean_absolute_difference_as_percent_of_the_mean_size": 1.7, "mean_absolute_difference_in_changes_between_members_as_percent_of_their_mean_size": 6.3}, "r²SCAN-D4 against ωB97M-V": {"on_each_member's_sign": {"agree": 2, "disagree": 0}, "on_each_pair's_order": {"agree": 1, "disagree": 0}, "mean_difference": 0.06, "mean_absolute_difference_as_percent_of_the_mean_size": 6.8, "mean_absolute_difference_in_changes_between_members_as_percent_of_their_mean_size": 12.5}, "B2GP-PLYP-D3(BJ) against ωB97M-V": {"on_each_member's_sign": {"agree": 2, "disagree": 0}, "on_each_pair's_order": {"agree": 1, "disagree": 0}, "mean_difference": 0.045, "mean_absolute_difference_as_percent_of_the_mean_size": 5.1, "mean_absolute_difference_in_changes_between_members_as_percent_of_their_mean_size": 2.1}}}, {"quantity": "the peak of the total cross section for ionisation by electrons, in Å²", "methods_and_checks": ["The binary-encounter-Bethe (BEB) model, on PySCF's Hartree–Fock orbitals with its threshold moved to DFT's ionisation energy, or on G₀W₀'s levels from ωB97X-D3(BJ). Both have core potentials beyond Ne. On 1 measured peak cross section of a transition metal's compound, BEB on Hartree–Fock's levels is off by 0.30 Å² (2.0%), but that is too few to judge."], "members": [{"member": "RuCp2", "BEB on Hartree–Fock's levels": 28.2, "BEB on G₀W₀'s levels": 32.2}, {"member": "RuCp(allyl)", "BEB on Hartree–Fock's levels": 24.2, "BEB on G₀W₀'s levels": 28.6}, {"member": "Ru(allyl)2", "note": "The triplet of Ru(allyl)2 lies too close to its singlet to be sure of its spin.", "BEB on Hartree–Fock's levels": 21.5, "BEB on G₀W₀'s levels": 25.0}], "agreement": {"BEB on G₀W₀'s levels against BEB on Hartree–Fock's levels": {"on_each_member's_sign": {"agree": 3, "disagree": 0}, "on_each_pair's_order": {"agree": 3, "disagree": 0}, "mean_difference": 3.97, "mean_absolute_difference_as_percent_of_the_mean_size": 16.1, "mean_absolute_difference_in_changes_between_members_as_percent_of_their_mean_size": 13.4}}}, {"quantity": "the mean static electronic polarisability, in Å³", "methods_and_checks": ["ωB97M-V without its VV10 term, in PySCF, with all electrons in x2c-TZVPPall and diffuse functions. The polarisability is the electronic part alone, from the dipole in small static fields. The check that follows covers only the members that are marked as within it. On 16 measured polarisabilities (of hydrides, halides, three metallocenes and OsO4), ωB97M-V is off by a mean of 0.31 Å³ (3.6%), which passes the limit of 6% that was set beforehand, as do its trends."], "members": [{"member": "RuCp2", "note": "It's within the check.", "ωB97M-V": 19.5}, {"member": "RuCp(allyl)", "ωB97M-V": 18.0}, {"member": "Ru(allyl)2", "note": "The triplet of Ru(allyl)2 lies too close to its singlet to be sure of its spin.", "ωB97M-V": 16.3}]}]}